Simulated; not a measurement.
{"formula": "La2ScMgO", "space_group": "P4/mmm", "property": "electric field gradients and quadrupole couplings", "method": {"name": "r²SCAN", "program": "dft", "known_error": "In our tests on 74 crystals, 83 quadrupole couplings of various elements lay typically 10% from the measured ones, and within 25% four times in five, though small ones can be far off."}, "notes": ["The gradients are for atoms at rest. Vzz is the tensor's principal value of largest size. A coupling is the size of eQVzz/h, for the isotope's tabulated quadrupole moment Q (Stone, IAEA, INDC(NDS)-0833, 2021)."], "caution": "Some of these results are doubtful; see the notes after them.", "values": {"sites": {"La": {"Vzz_1e21_V_per_m2": -3.37, "asymmetry": 0.77, "isotope": "139La", "quadrupole_coupling_size_MHz": 16.8, "highest_NQR_line_MHz": 3.37}, "Sc": {"Vzz_1e21_V_per_m2": -8.98, "asymmetry": 0.0, "Vzz_axis": "along c (towards a neighbouring O)", "isotope": "45Sc", "quadrupole_coupling_size_MHz": 47.8, "highest_NQR_line_MHz": 10.2}, "Mg": {"Vzz_1e21_V_per_m2": 0.58, "asymmetry": 0.0, "isotope": "25Mg", "quadrupole_coupling_size_MHz": 2.81, "highest_NQR_line_MHz": 0.843}, "O": {"Vzz_1e21_V_per_m2": -2.98, "asymmetry": 0.0, "isotope": "17O", "quadrupole_coupling_size_MHz": 1.84, "highest_NQR_line_MHz": 0.553}}}, "structure": {"cell": {"a": 5.402, "c": 4.175}, "sites": [["La", "2e", 0, 0.5, 0.5], ["Sc", "1a", 0, 0, 0], ["Mg", "1c", 0.5, 0.5, 0], ["O", "1b", 0, 0, 0.5]], "relaxed_in": "r²SCAN", "starting_structure": "a calculated one from the Alexandria database"}, "ground_state": {"method": "r²SCAN", "program": "dft", "energy_above_hull_meV_per_atom": 20, "magnetic_order": "none"}, "notes_on_the_results": {"notes": ["At La, Mg and O, a coarser mesh of k-points may change the gradient by up to a quarter, or by 0.04 × 10²¹ V/m² where it is small."]}, "run_times": {"this_property": ["r²SCAN single point with electric field gradients, 2 runs (5 atoms): 16 s (1,440 k-points) and 25 s (3,146 k-points) on 4 vCPUs (AMD EPYC)."]}}